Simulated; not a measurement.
{"step": "Al(CH3)3I* + TaI4* → Al(CH3)2I* + Ta(CH3)I4*", "face": "Al₃Ta(110)", "about": "Part of a network of reactions for the thermal atomic layer deposition of Al3Ta on itself. The slab was cut from the crystal at rev-vdW-DF2's lattice (a = 3.846, c = 8.550 Å), and is 8.1 Å thick, with its lowest 57% of atoms held and Al outermost. In rev-vdW-DF2 it had the lowest surface energy of 23 endings of 9 low-index faces that aren't polar, each in its smallest cell, at chemical potentials midway between those of the film's equilibria with its two neighbouring solids. In rev-vdW-DF2's tests of this slab with Cl, CO and an adatom, a finer k-mesh than the energies' moved an energy of adsorption by up to 0.01 eV (0.7%), a wider cell (where the site was the same) by 0.01 eV (0.6%), and more held layers by 0.04 eV (2.3%), where the percentages are of those energies' mean size.", "method": "Plane-wave PAW DFT in our DFT code. rev-vdW-DF2 made the structures and vibrations, from starts that learned potentials proposed, and r²SCAN+rVV10, optB88-vdW and RPBE are single points on those structures. optB88-vdW is close kin to rev-vdW-DF2, so their agreement shows little, and RPBE has no dispersion, so it binds large fragments too weakly. A star marks what is adsorbed. Each fragment is alone in its cell on a clean face, where a film that grows is crowded and rough. Energies are electronic, with no zero-point energy unless they say so. The slab is Al88Ta24, with its lowest 64 atoms held, in a cell of 1.86 nm² by 27.5 Å, with a dipole correction. Its k-mesh is 2×2 shifted for structures and 3×3 shifted for energies, which are extrapolated from a Gaussian smearing of 0.2 eV. Each energy had a search for lower electronic states. rev-vdW-DF2's also tested for a magnet, and the other methods have spin only where it found one. Wavenumbers are with the slab held still, so by the reduced mass the stretch of a bond to one of its atoms is too low, by up to about half where that atom is much the lighter. Reactants and products are each at their lowest found, and apart, from runs that aren't among those timed here. Atoms count as bonded within 1.22 times the sum of their covalent radii plus 0.1 Å, and hollows of different stacking aren't told apart.", "search": "The learned potential PET-MAD began 18 scans and 40 guesses with the bonds half made, and refined the lowest, which it also tried at 24 other places. Another learned potential climbed from 32 copies of the lowest tops. DFT tried 2 of the lowest paths, and a lower one may exist. Moves between sites and conformers are taken to be faster than the step. One calculator jumped between all these structures, which is the likely cause of any warning on its trajectory's energy.", "known_errors": ["Against 15 barriers of small molecules on Ru, Rh, Ir and NiAl, derived from measurements (three are those of functionals that match molecular beams, one of them RPBE), the mean absolute error was 0.41 eV (46% of the mean size) in rev-vdW-DF2, 0.50 (55%) in r²SCAN+rVV10, 0.35 (39%) in optB88-vdW and 0.16 (18%) in RPBE. On average rev-vdW-DF2 put the 7 from the gas 0.56 eV (77%) too low, the 5 splittings on the surface 0.29 eV (31%) too low and the 3 recombinations 0.28 eV (22%) too high. In rev-vdW-DF2, 29 differences between them of over 0.2 eV (0.87 on average) were 58% off, and 86% had the right sign. So rev-vdW-DF2 missed our pass mark (0.2 eV and 25%, with differences under 50% off and 85% right in sign). RPBE met it. Trends between faces are barely tested. No measured case had a halogen, a precursor or a large ligand, or was on Mo or a silicide.", "In all 26 whole reactions that were checked against tabulated enthalpies (of metal halides, carbonyls and RuO₄), all four methods put the way from the gaseous precursor to the film too far uphill, by a mean 1.6 to 1.9 eV a molecule (47% to 57% of the mean size). Their spread doesn't show this error, and how it's shared among the steps is unknown.", "A random 162 steps were searched again on PET-MAD alone, about three times as hard and from another seed. In rev-vdW-DF2 its top was over 0.1 eV lower (about 14% of a typical barrier) in 24, and that much higher in 11. Only 10 of the lower ones were converged saddles that lead to the products, and those were at most 0.5 eV lower.", "As a test of the program alone, VASP made r²SCAN+rVV10 single points on the same structures for 1099 steps of smaller fragments without spin. Its barriers differed from our DFT code's by a mean 0.004 eV (0.6% of their mean size), and by at most 0.03."], "outcome": "On the lowest proposed path DFT couldn't converge this step's saddle, so the barrier is only an estimate, which may be too high or too low. The top is no stationary point: DFT relaxed it with its reacting coordinates held where PET-MAD's path was highest, and with springs on any other bond within the adsorbate that was about to part. ", "reaction_energy_eV": {"rev-vdW-DF2": 0.43, "r²SCAN+rVV10": 0.12, "optB88-vdW": 0.54, "RPBE": 0.65, "range": "0.53 eV, 122% of their mean size (0.42 eV without RPBE)", "signs": "agree"}, "in_rev-vdW-DF2": {"apart": {"Al(CH3)3I*": "I to 1 Al", "TaI4*": "Ta to 4 Al and 1 Ta; I to 2 Al (×2); I to 1 Al (×2)", "Al(CH3)2I*": "Al to 3 Al and 1 Ta; C to 1 Al; I to 1 Al", "Ta(CH3)I4*": "Ta to 3 Al; I to 2 Al (×2); I to 1 Al (×2)"}, "at_the_top": {"bonds_to_the_slab_Å": {"C6–Al(s)": [2.14], "I14–Al(s)": [2.81], "Ta15–Ta(s)": [2.83], "Ta15–Al(s)": [2.94, 2.94, 3.04, 3.07], "I17–Al(s)": [2.68], "I18–Al(s)": [2.96, 3.07], "I19–Al(s)": [2.95, 3.07]}, "own_bonds_Å": {"Al1–C2": 1.95, "Al1–C6": 2.29, "Al1–C10": 1.95, "Al1–I14": 2.79, "Ta15–I16": 2.98, "Ta15–I17": 2.95, "Ta15–I18": 2.96, "Ta15–I19": 2.99}, "bader_charge_e": -2.18, "bader_charges_e": {"Al1": 2.2, "C2": -0.73, "C6": -0.89, "C10": -0.73, "I14": -0.73, "Ta15": 0.76, "I16": -0.5, "I17": -0.58, "I18": -0.55, "I19": -0.56}, "work_function_eV": {"clean": 4.01, "with_it": 4.63}, "d_band_centre_of_the_bonded_atoms_when_clean_eV": 0.47, "largest_move_of_a_slab_atom_Å": 0.19, "wavenumbers_cm-1": "25i 12 19 23 30 34 42 43 52 60 66 76 85 88 96 101 103 104 112 114 122 127 129 139 141 163 184 190 210 247 410 546 604 639 678 703 704 783 822 850 1181 1183 1326 1347 1393 1396 1398 1403 2837 2922 2935 2990 2992 3005 3013 3020 3074"}}, "notes": ["Whatever has over nine atoms other than H is in a wider cell than the rest. Each energy is taken against its own cell's clean slab.", "Past the top further bonds part, to give Al(CH3)2I* + Ta(CH3)I3* + I*, so the path doesn't end at the equation's products, and any backward rate follows only from detailed balance."], "run_times": ["a search for a fragment's poses with the learned potential PET-MAD (126 atoms): 1,003 s on 16 vCPUs (AMD EPYC).", "a search for a step's saddles with the learned potential PET-MAD (131 atoms): 2,488 s on 16 vCPUs (Intel Xeon).", "rev-vdW-DF2 search for a saddle and its ends in our DFT code, with the learned potential PET-MAD choosing the steps, 3 runs (131 atoms): 337 to 8,572 s each on 16 vCPUs (AMD EPYC, Intel Xeon).", "rev-vdW-DF2 relaxation of a slab in our DFT code (112 atoms): 74 s on 16 vCPUs (AMD EPYC).", "rev-vdW-DF2 single point on a slab in our DFT code, with a search for lower electronic states, 2 runs (112 atoms): 42 to 577 s each on 16 vCPUs (AMD EPYC).", "r²SCAN+rVV10 single point on a slab in our DFT code, with a search for lower electronic states, 2 runs (112 to 131 atoms): 257 to 311 s each on 16 vCPUs (AMD EPYC, Intel Xeon).", "optB88-vdW single point on a slab in our DFT code, with a search for lower electronic states, 2 runs (112 to 131 atoms): 103 to 161 s each on 16 vCPUs (AMD EPYC, Intel Xeon).", "RPBE single point on a slab in our DFT code, with a search for lower electronic states, 2 runs (112 to 131 atoms): 89 to 268 s each on 16 vCPUs (Intel Xeon).", "searches for saddles and their ends with a learned potential, and not DFT (131 atoms): 30 s on one shared H100.", "a run of our DFT code that needed more memory (131 atoms): 783 s on 16 vCPUs (Intel Xeon).", "rev-vdW-DF2 single point on a slab in our DFT code, with a search for lower electronic states (131 atoms): 343 s on 32 vCPUs (AMD EPYC).", "rev-vdW-DF2 force constants of an adsorbate by finite differences in our DFT code, 4 runs (131 atoms): 511 to 3,505 s each on 16 vCPUs (AMD EPYC, Intel Xeon)."]}